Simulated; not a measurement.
{"formula": "TiRuGa", "space_group": "I4mm", "property": "plasma frequency and Fermi velocity", "method": {"name": "r²SCAN", "program": "The DFT code and BoltzTraP2 26.3.1", "known_error": "In our tests on 28 metals, its plasma frequencies missed the measured ones by 13% in the median and were mostly too high, most of all in the magnets Fe and FeSn, at 1.7 and 2.6 times the measured."}, "notes": ["BoltzTraP2 interpolated the bands from 216 irreducible k-points. The sums over the Fermi surface are at 300 K, without spin–orbit coupling. The plasma frequency is Drude's, unscreened. All electrons are taken to have one mean free path λ, which isn't calculated. Correlations that make electrons heavier are left out.", "These are the figures of the magnetic order that is given, and can change much with that order.", "The remaining notes are on the crystal's structure and ground state.", "r²SCAN can give a metal moments that are too large, or that the real one lacks, and can choose the wrong order."], "caution": "The crystal's structure or ground state is in some doubt; see the notes after the results.", "structure": {"cell": {"a": 3.171, "c": 8.688}, "sites": [["Ti", "2a", 0, 0, 0], ["Ru", "2a", 0, 0, 0.3421], ["Ga", "2a", 0, 0, 0.6782]], "relaxed_in": "r²SCAN", "starting_structure": "a calculated one from the Alexandria database"}, "values": {"plasma_frequency_eV": 2.44, "rms_fermi_velocity_1e5_m_per_s": 3.16, "resistivity_times_mean_free_path_1e-16_ohm_m2": 28.0, "lowest_plasma_frequency_eV": 2.39, "highest_plasma_frequency_eV": 2.55, "resistivity_times_mean_free_path_along_best_axis_1e-16_ohm_m2": 26.5, "resistivity_times_mean_free_path_along_worst_axis_1e-16_ohm_m2": 28.9}, "ground_state": {"method": "r²SCAN", "program": "dft", "energy_above_hull_meV_per_atom": 75, "magnetic_order": "antiferromagnetic", "kind_of_order_is_decided_in_this_method": false}, "notes_on_the_results": {"notes": ["The plasma frequency is 2.39 eV in the ab plane and 2.55 along c, with a root mean square of 2.44. On their own k-mesh, these sums have 0.33 states per eV and atom at the Fermi level.", "The resistivity times λ is 28.9 × 10⁻¹⁶ Ω m² in the ab plane and 26.5 along c, with a harmonic mean of 28.0.", "The remaining notes are on the crystal's structure and ground state.", "The magnetic order is undecided, since the lowest states are too close to rank with confidence."]}, "run_times": {"this_property": ["r²SCAN single point with band energies, 3 runs (6 atoms, 2,700 k-points, spin-polarised): from 23 s (bands at 216 k-points) to 26 s (bands at 320 k-points) on 16 vCPUs (Intel Xeon), summing to 74 s.", "BoltzTraP2, band interpolation and Boltzmann transport, 2 runs (6 atoms, 6 bands): 5 s (98 irreducible k-points) and 5 s (216 irreducible k-points) on 4 vCPUs (AMD EPYC).", "Together these used 20 vCPU-minutes."]}}